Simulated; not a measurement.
{"formula": "SrCaZn2F8", "space_group": "I-4", "property": "surface energy and band edges", "of": {"face": "(1 0 1)", "terminations": ["F, with Zn at 0.47 Å, F at 0.95 Å, F at 1.31 Å and SrF at 1.71 Å beneath it as cut", "F, with Zn at 0.35 Å beneath it as cut"]}, "method": {"name": "r²SCAN on a slab, with HSE06 for the band edges that are marked so", "program": "dft", "known_error": "In our tests on ten faces, ionisation energies were on average 0.4 eV off in HSE06 and 0.8 in r²SCAN, and up to 1.1 and 1.7 too low (MgO), and seven faces' affinities 0.3 and 0.4 eV off on average, and up to 0.9 and 1.2; the surface energy is untested."}, "notes": ["The band edges are the crystal's own, and leave out the face's states in the gap, which either side may hold.", "The cut breaks 6.0 Zn–F (1.92 Å), 3.0 Ca–F (2.35 Å) and 3.0 Sr–F (2.45 Å) bonds per nm², for the two new faces together.", "The slab's two sides differ, so its energy and stress are their means, and any pair of numbers is in the order of the terminations.", "The slab is bare and stoichiometric. A learned potential (PET-OMat) chose its cut and starting positions, from which r²SCAN relaxed it, with its middle held. A reconstruction may have been missed.", "The remaining notes are on the crystal's structure and ground state.", "The gap of a halide in r²SCAN is typically 25 to 35% too narrow, by our tests."], "caution": "Some of these results are doubtful; see the notes after them.", "structure": {"cell": {"a": 5.352, "c": 11.311}, "sites": [["Sr", "2a", 0, 0, 0], ["Ca", "2c", 0, 0.5, 0.25], ["Zn", "2b", 0, 0, 0.5], ["Zn", "2d", 0, 0.5, 0.75], ["F", "8g", 0.1619, 0.258, 0.4096], ["F", "8g", 0.1804, 0.756, 0.8332]], "relaxed_in": "r²SCAN", "starting_structure": "a calculated one from the Alexandria database", "slab": {"atoms": 60, "thickness_A": 24.2, "surface_cell": {"a": 5.35, "b": 6.8, "gamma": 113.2}}}, "values": {"mean_surface_energy_J_per_m2": 0.64, "ionisation_energy_eV": [8.63, 8.61], "electron_affinity_eV": [2.76, 2.74], "ionisation_energy_hse06_eV": [9.9, 9.86], "electron_affinity_hse06_eV": [2.31, 2.27], "filled_surface_states_above_valence_top_eV": 0.68, "mean_tensile_surface_stress_averaged_over_directions_N_per_m": 0.8, "outer_atoms_move_out_from_slab_middle_A": [{"F": -0.2}, {"F": 0.0}]}, "ground_state": {"method": "r²SCAN", "program": "dft", "energy_above_hull_meV_per_atom": 20, "magnetic_order": "none"}, "notes_on_the_results": {"notes": ["Relaxing forms new Zn–F bonds of 2.01 Å in place of severed ones.", "It moves F atoms by up to 1.2 Å, so the values are of a face that has rearranged, and may no longer end as it was cut.", "The surface stress isn't converged with thickness: a thinner slab gives 0.4 N/m.", "Another cut of this face gives 0.72 J/m², as the mean of its two sides."]}, "run_times": {"this_property": ["The learned potential PET-OMat, first guess at the structure, which DFT may not use (12 atoms): 12 s on 4 vCPUs (Intel Xeon).", "The learned potential PET-OMat, screening and relaxations of candidate slabs, 3 runs (at most 128 atoms): from 1.7 min (1 face) to 8.1 min (12 faces) on 16 vCPUs (AMD EPYC), summing to 12 min.", "r²SCAN single point, 12 runs (cell with vacuum): from 10 s (48 atoms, 4 k-points) to 29 s (72 atoms, 9 k-points) on 16 vCPUs (AMD EPYC), summing to 3.9 min.", "r²SCAN single point, 7 runs: from 13 s (12 atoms, 60 k-points) to 52 s (36 atoms, 6 k-points, cell with vacuum) on 4 vCPUs, summing to 3.2 min.", "r²SCAN relaxation in a fixed cell, 8 runs (9 k-points, cell with vacuum): from 13 s (24 atoms, 5 steps) to 74 s (72 atoms, 7 steps) on 16 vCPUs, summing to 5.3 min.", "r²SCAN single point with band energies, 4 runs (cell with vacuum): from 65 s to 89 s (both of those: 60 atoms, 12 k-points, bands at 29 k-points) on 16 vCPUs, summing to 4.9 min.", "r²SCAN single point with band energies, 2 runs (12 atoms, bands at 1 k-point): 7 s (4×4×4 k-mesh) and 8 s (32 k-points) on 4 vCPUs.", "HSE06 single point, 5 runs: from 10 s (12 atoms, 32 k-points) to 45 s (36 atoms, 6 k-points, cell with vacuum) on 16 vCPUs (AMD EPYC), summing to 2.6 min.", "Together these used 7.8 vCPU-hours.", "These runs were for 4 cuts of its faces together."]}}